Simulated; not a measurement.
{"formula": "Mn4Ta2O9", "space_group": "Cc", "property": "refractive index and optical absorption", "method": {"name": "r²SCAN+U by independent particles, moved to HSE06's gap, without excitons, local fields, phonons or spin–orbit coupling", "program": "dft", "known_error": "We have no test on magnets, and in our tests on 54 other crystals with direct gaps over 1.2 eV, it missed the refractive index measured below the gap by 3% on average."}, "notes": ["In a magnet one shift for all transitions is crude, and those within an ion's own shell, which colour many such crystals, are missing.", "Spin–orbit coupling, which is left out, narrows the band gap by an estimated 0.07 eV, and may move the onsets by as much.", "The onsets share the error of HSE06's gap. In our tests on 44 magnetic insulators of 3d metals, HSE06 missed the measured gap, mostly an edge of absorption, by 0.7 eV on average, and was usually too wide.", "The remaining notes are on the crystal's structure and ground state.", "In our tests on oxides of divalent Mn or Ni, the gap in r²SCAN with a U was mostly too narrow, by up to 1.8 eV.", "r²SCAN+U can choose the wrong magnetic order, or give one to a crystal that really has none."], "caution": "The crystal's structure or ground state is in some doubt; see the notes after the results.", "structure": {"cell": {"a": 9.92, "b": 5.327, "c": 13.251, "beta": 92.79}, "sites": [["Mn", "4a", 0, -0.0058, 0], ["Mn", "4a", 0.0289, 0.0125, 0.2393], ["Mn", "4a", 0.2041, 0.4998, 0.5748], ["Mn", "4a", 0.372, 0.0146, 0.4094], ["Ta", "4a", 0.1578, 0.4838, 0.8413], ["Ta", "4a", 0.3209, 0.0086, 0.1664], ["O", "4a", 0.0317, 0.2047, 0.8692], ["O", "4a", 0.0776, 0.3527, 0.4581], ["O", "4a", 0.1455, 0.1301, 0.1074], ["O", "4a", 0.204, 0.3015, 0.716], ["O", "4a", 0.2377, 0.1903, 0.2981], ["O", "4a", 0.3024, 0.3596, 0.9237], ["O", "4a", 0.3579, 0.1878, 0.5515], ["O", "4a", 0.4056, 0.3137, 0.1335], ["O", "4a", 0.4686, 0.1135, 0.7604]], "relaxed_in": "r²SCAN+U (U = 1.7 eV on Mn)", "starting_structure": "a calculated one from the Materials Project"}, "values": {"refractive_index_at_long_wavelengths": 2.1, "electronic_permittivity": 4.43, "refractive_index_at_589_nm": 2.17, "refractive_index_at_589_nm_by_polarisation": {"at 27° from a": 2.14, "at 30° from c": 2.17, "along b": 2.18}, "birefringence_at_long_wavelengths": 0.038, "birefringence_at_589_nm": 0.041, "abbe_number": 24, "onset_of_direct_absorption_at_1_per_μm_eV": 4.07, "onset_above_band_gap_eV": 0.08, "onset_of_direct_absorption_at_10_per_μm_eV": 4.29, "direct_absorption_at_589_nm_per_μm": 0, "efficiency_of_an_ideal_solar_cell_0.5_μm_thick_by_direct_absorption_percent": 0.0}, "ground_state": {"method": "r²SCAN+U", "program": "dft", "energy_above_hull_meV_per_atom": 15, "magnetic_order": "antiferromagnetic"}, "notes_on_the_results": {"notes": ["Every transition is moved up by 0.95 eV, which makes the least direct gap 4.07 eV, as in HSE06. The band gap in HSE06 is 3.99 eV, and without phonons nothing is absorbed between the two.", "The transition across r²SCAN+U's least direct gap, at Γ, is weak: its Kane energy 2|p|²/m is 0.06 eV, as a mean over polarisations. The first transition at that point whose mean Kane energy is 1 eV or more lies 2.46 eV higher.", "Up to 11 eV, the mean ε₂, smoothed by 0.1 eV, has peaks of 2.9 at 4.9 eV and 4.9 at 7.5 eV.", "The remaining notes are on the crystal's structure and ground state.", "The crystal lies 15 meV per atom above another structure of this formula, one from the Materials Project in space group P-3c1."]}, "run_times": {"this_property": ["HSE06 single point with band energies (30 atoms, 24 k-points, bands at 6 k-points, spin-polarised): 2.3 min on 16 vCPUs (AMD EPYC).", "r²SCAN+U single point with independent-particle optics (30 atoms, 120 k-points, 60-point k-mesh for the optics, 280 bands, k·p interpolation between the k-points, spin-polarised): 3.3 min on 16 vCPUs (AMD EPYC).", "r²SCAN+U single point with independent-particle optics (30 atoms, 120 k-points, 1 k-point for the optics, 105 empty bands, spin-polarised): 3.9 min on 16 vCPUs (AMD EPYC).", "Together these used 2.5 vCPU-hours."]}}